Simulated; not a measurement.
{"formula": "AgMg2GeSe4", "space_group": "I-42m", "property": "electric field gradients and quadrupole couplings", "method": {"name": "r²SCAN+rVV10", "program": "dft", "known_error": "In our tests on 74 crystals, none a known magnet or with a U, 83 quadrupole couplings lay typically 10% from the measured ones, but small ones can be far off, and in four salts with nearly degenerate d orbitals Fe's Mössbauer splittings were mostly 1.6 to 3 times too large."}, "notes": ["The gradients are for atoms at rest. Vzz is the tensor's principal value of largest size. A coupling is the size of eQVzz/h, for the isotope's tabulated quadrupole moment Q (Stone, IAEA, INDC(NDS)-0833, 2021).", "The gradients are those of the magnetic state, whose order, uneven filling of the orbitals or slight distortion can give a site a gradient or an asymmetry that the structure's symmetry forbids. Where it makes a site's atoms differ, the largest is given. An NQR line leaves out the hyperfine field of that order, which would split it."], "caution": "Some of these results are doubtful; see the notes after them.", "structure": {"cell": {"a": 6.056, "c": 11.479}, "sites": [["Ag", "2a", 0, 0, 0], ["Mg", "4d", 0, 0.5, 0.25], ["Ge", "2b", 0, 0, 0.5], ["Se", "8i", 0.2427, 0.2427, 0.3741]], "relaxed_in": "r²SCAN+rVV10", "starting_structure": "a calculated one from the Alexandria database"}, "values": {"sites": {"Ag": {"Vzz_1e21_V_per_m2": 2.76, "asymmetry": 0.0}, "Mg": {"Vzz_1e21_V_per_m2": 0.34, "asymmetry": 0.0, "Vzz_axis": "along c", "isotope": "25Mg", "quadrupole_coupling_size_MHz": 1.62, "highest_NQR_line_MHz": 0.487}, "Ge": {"Vzz_1e21_V_per_m2": -0.81, "asymmetry": 0.0, "isotope": "73Ge", "quadrupole_coupling_size_MHz": 3.82, "highest_NQR_line_MHz": 0.637}, "Se": {"Vzz_1e21_V_per_m2": 20.7, "asymmetry": 0.05}}}, "ground_state": {"method": "r²SCAN+rVV10", "program": "dft", "energy_above_hull_meV_per_atom": 138, "magnetic_order": "ferromagnetic", "kind_of_order_is_decided_in_this_method": false}, "notes_on_the_results": {"notes": ["At Ag, Ge and Se, a coarser mesh of k-points may change the gradient by up to a quarter, or by 0.04 × 10²¹ V/m² where it is small.", "The remaining notes are on the crystal's structure and ground state.", "The magnetic order is undecided, since the lowest states are too close to rank with confidence. DFT often gives a metal weak moments that the real one lacks, so this one's may not be real."]}, "run_times": {"this_property": ["r²SCAN+rVV10 single point with electric field gradients, 2 runs (8 atoms, spin-polarised): 39 s (972 k-points) and 1.9 min (2,025 k-points) on 16 vCPUs (AMD EPYC)."]}}